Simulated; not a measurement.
{"formula": "Ge4Se3S", "space_group": "P-1", "property": "a calculation that gave no result", "of": {"calculation": "a search for hops in a learned potential", "settings": {"ion": "S", "by": "vacancy"}}, "method": {"name": "a search for hops in a learned potential, for the crystal as relaxed in r²SCAN+rVV10", "program": "UPET 0.3.1, and the DFT code"}, "notes": ["The remaining notes are on the crystal's structure and ground state.", "The gap in r²SCAN+rVV10 is typically 20 to 30% too narrow, by our tests."], "structure": {"cell": {"a": 5.877, "b": 5.877, "c": 11.481, "alpha": 101.78, "beta": 102.24, "gamma": 100.62}, "sites": [["Ge", "2i", 0.1279, 0.2457, 0.1247], ["Ge", "2i", 0.2415, 0.6162, 0.6207], ["Ge", "2i", 0.244, 0.8698, 0.3799], ["Ge", "2i", 0.3624, 0.255, 0.8678], ["Se", "2i", 0.2074, 0.6968, 0.1511], ["Se", "2i", 0.2975, 0.8065, 0.8499], ["Se", "2i", 0.3034, 0.2988, 0.3547], ["S", "2i", 0.1889, 0.2113, 0.6501]], "relaxed_in": "r²SCAN+rVV10", "starting_structure": "an ordered model of a disordered alloy, made by putting other elements into a structure from the Materials Project or the Crystallography Open Database and relaxing it with the learned potential PET-OMat"}, "ground_state": {"method": "r²SCAN+rVV10", "program": "dft", "energy_above_hull_meV_per_atom": 31, "magnetic_order": "none"}, "notes_on_the_results": {"notes": ["No barrier is given for S by vacancies, since the search in the learned potential failed to reach the saddle of a hop that may decide the barrier, and a second search, in PET-OMat, gave no sound path either. So DFT had no sound path to calculate. The search ran in the learned potential PET-MAD, in a supercell of 64 atoms that repeats every 11.8 Å, with the crystal's lattice held. The vacancy and its saddles were then relaxed again in a cell of 320 atoms (19.0 Å), whose energies are given. The potential has no notion of charge. Energies are counted from the vacancy's lowest form. The lowest hops are one of 3.77 Å, with its saddle at 1.53 eV (1.26 in the smaller cell); one of 6.05 Å, at 2.93 eV; one of 8.05 Å, at 4.10 eV. Of 13 candidate hops, 3 were followed to a saddle. As the potential relaxes them, without DFT, the hops that it followed to a saddle cross the crystal along a at 2.93 eV, which is at best an upper limit. That figure doesn't count as a value. Halfway along, and roughly relaxed by the potential in the smaller cell, one hop whose saddle wasn't reached lies at 2.10 eV. The search broke down there, so that is no result. Its band had its highest image at 10.58 eV when given up, which is no result either. The search was then repeated with PET-OMat as the potential. As the potential relaxes them, without DFT, the hops that it followed to a saddle cross the crystal along a at 2.76 eV, which is at best an upper limit. That figure doesn't count as a value. Halfway along, and roughly relaxed by the potential in the smaller cell, one hop whose saddle wasn't reached lies at 1.89 eV. The search broke down there, so that is no result. Its band had its highest image at 2.92 eV when given up, which is no result either. Every barrier, place, length and energy here, but the perfect crystal's, comes from structures that the learned potential relaxed and DFT didn't. Fixed settings of the search for hops, unless a run says otherwise: BFGS relaxes the defect's forms to 0.015 eV/Å or for 150 steps, whichever comes first. Each hop is first relaxed halfway along, in up to 5 of the roomiest ways past the atoms in between. Only hops that may bear on a barrier, and a few more, get a band, by one of those ways. Another way gets one only if its middle lies below that band's top, so a lower way can be missed. A band starts with 5 to 9 images between its ends, and has springs of 1 eV/Å² and the improved tangent. FIRE moves it to 0.3 eV/Å or for 25 steps, and then, with its top image climbing and looser limits for the others, to 0.04 eV/Å or for 80 steps. A band that passes a resting place is split there. A top image that hasn't settled is then moved on its own, by BFGS. A hop is given up if its ends relax to other places, if over 0.12 eV/Å is left on its top image, or if an atom jumps over 2.2 Å between images. In a larger cell BFGS relaxes each form and saddle to 0.01 eV/Å or for 110 steps, with a saddle kept from moving along its band. Any band still running 120 minutes into the search is stopped, and so is any relaxation at 180 minutes. Within one search, any second potential only recalculates the energies, with no atom moved, and its figures aren't given here."]}, "run_times": {"this_calculation": ["The learned potential PET-MAD, relaxations and nudged elastic bands for a vacancy's hops, then single points of the smaller cell in PET-OMat (63 atoms, at least 3 paths, minima and saddles relaxed again with 319 atoms): 39 min on 16 vCPUs (AMD EPYC).", "The learned potential PET-OMat, relaxations and nudged elastic bands for a vacancy's hops, then single points of the smaller cell in PET-MAD (63 atoms, at least 4 paths, minima and saddles relaxed again with 319 atoms): 34 min on 16 vCPUs (AMD EPYC).", "Together these used 19 vCPU-hours."]}}